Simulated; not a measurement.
{"material": "amorphous Sb₃₇Ge₁₄S₄₉", "nominal_atomic_percent": {"Ge": 14.0, "S": 49.0, "Sb": 37.0}, "how_its_cells_were_made": "A learned potential (a NEP) cooled 6 melts of about 100 atoms (starting temperature 1200 K) at 0.7 K/ps, under 0.3 GPa, and another, PET-MAD, annealed them. VASP, in r²SCAN+rVV10 without spin, then relaxed each glass's atoms and volume at 0 K. The melts were cooled under a load, which was chosen to bring six trial glasses near their measured densities. So fast a quench leaves more disorder than a real glass has, and the composition may really crystallise or unmix.", "cell": "Number 2 of 6. One cell's values scatter about the glass's.", "atoms_in_the_cell": {"Ge": 14, "S": 50, "Sb": 38}, "structure": {"method": "A learned potential's quench, last relaxed in r²SCAN+rVV10 by our DFT code.", "cubic_cell_side_angstrom": 14.216, "positions_angstrom": {"Ge": [[12.26, 12.16, 0.77], [9.79, 8.53, 1.92], [3.11, 2.51, 2.94], [4.26, 8.52, 8.27], [1.15, 0.92, 10.31], [10.53, 2.26, 10.57], [7.48, 3.11, 10.86], [5.74, 3.44, 12.56], [10.1, 8.47, 9.22], [2.52, 12.22, 10.15], [14.07, 5.8, 11.02], [12.89, 1.48, 0.33], [13.02, 14.19, 7.49], [2.79, 7.8, 2.87]], "S": [[1.75, 5.66, 12.19], [0.96, 4.98, 6.88], [4.83, 7.55, 3.72], [0.93, 2.82, 3.17], [1.26, 10.66, 9.28], [9.38, 4.25, 11.3], [9.25, 13.88, 1.98], [11.25, 6.61, 8.39], [5.28, 10.4, 7.59], [3.84, 2.79, 11.52], [0.34, 2.65, 13.66], [2.58, 8.31, 6.85], [5.64, 5.69, 12.72], [5.03, 11.73, 2.24], [8.83, 10.53, 1.51], [0.13, 7.54, 9.65], [3.79, 8.22, 10.4], [7.93, 3.28, 1.32], [10.15, 7.49, 14.21], [6.26, 8.58, 0.42], [1.66, 6.21, 3.95], [13.6, 3.98, 9.87], [10.06, 4.73, 3.5], [9.96, 3.05, 7.86], [8.35, 5.72, 6.11], [8.29, 7.43, 3.15], [13.12, 9.03, 6.48], [1.71, 9.62, 3.56], [13.92, 10.59, 0.65], [12.83, 10.0, 11.9], [13.26, 14.2, 9.68], [13.6, 13.89, 1.46], [12.75, 5.83, 1.79], [2.91, 7.37, 0.69], [2.65, 13.97, 8.83], [11.54, 0.99, 12.89], [6.72, 3.61, 8.82], [3.58, 3.56, 1.06], [1.54, 13.2, 12.01], [4.51, 3.2, 4.57], [3.58, 0.35, 2.73], [4.41, 11.39, 10.91], [12.24, 5.87, 12.3], [11.56, 9.12, 3.08], [8.42, 1.07, 10.79], [10.81, 13.92, 7.05], [14.08, 12.48, 6.55], [13.71, 1.92, 6.64], [5.85, 6.95, 8.1], [11.9, 2.44, 2.07]], "Sb": [[11.73, 3.36, 6.11], [9.25, 9.62, 6.97], [12.42, 12.59, 12.32], [3.55, 11.27, 0.29], [12.02, 11.16, 6.02], [6.55, 9.26, 2.77], [10.64, 11.56, 2.95], [10.82, 0.92, 4.86], [1.36, 11.6, 2.13], [7.71, 8.6, 10.63], [1.5, 3.47, 8.75], [4.06, 1.64, 6.47], [1.45, 8.99, 11.11], [1.1, 4.29, 1.15], [3.02, 5.99, 6.01], [5.24, 6.36, 0.9], [12.63, 7.48, 14.13], [2.63, 13.84, 4.87], [7.63, 4.36, 3.56], [6.89, 12.08, 13.42], [8.53, 0.22, 13.73], [6.99, 12.42, 5.3], [10.18, 12.37, 10.51], [7.05, 14.2, 3.06], [7.08, 7.83, 6.14], [3.37, 14.02, 13.52], [4.33, 11.43, 4.68], [8.07, 1.8, 5.01], [3.41, 4.98, 10.45], [12.0, 10.31, 9.6], [5.45, 13.55, 11.45], [10.8, 4.42, 1.16], [7.32, 10.88, 8.98], [6.67, 0.46, 7.1], [11.29, 7.48, 6.02], [6.17, 1.79, 0.43], [9.05, 10.48, 12.35], [8.77, 5.17, 8.55]]}}, "density": {"method": "The volume that VASP's r²SCAN+rVV10 gave after the learned potential's quench.", "known_error": "It was about 4% under the measured density in 32 chalcogenide glasses and films.", "g_per_cm3": 4.19}, "thermal_conductivity": {"method": "Calculated by the harmonic theory of Allen and Feldman, in r²SCAN+rVV10 without spin, by our plane-wave PAW DFT code. That relaxed the cell's atoms again at its volume, to 0.003 eV/Å, and found its force constants by perturbation theory, at 300 eV and Γ. They were interpolated to 4×4×4 wavevectors, with the long-ranged forces of the Born charges. A mode's diffusivity sums its couplings to the others by the heat flux, and we gave that sum's delta function a Gaussian's standard deviation of 0.46 meV, which is four spacings of the lower half of the modes. The modes have Bose–Einstein statistics, and the structure is frozen at every temperature. Anharmonicity, the long free paths of sound waves, any electrons' heat and a film's interfaces are left out.", "known_error": "It usually reads low, and it failed its check on changes. For about 35 chalcogenide glasses and films at room temperature, it gave a median of about 0.75 of the measured value, and 0.6 to 1.15 for eight in ten. Most bulk selenides read about 0.7, as did Ge₂Sb₂Te₅, the best-measured film, while one laboratory's films and two Te-rich glasses mostly read high. It followed the changes among bulk Ge–Ga–Se glasses, but among like tellurides it did worse than assuming none. Other temperatures are unchecked, and many such glasses soften or crystallise below 600 K.", "at_300_k_w_per_m_k": 0.179, "along_x_y_and_z_at_300_k_w_per_m_k": [0.187, 0.187, 0.164], "by_temperature_w_per_m_k": {"100 K": 0.153, "150 K": 0.167, "200 K": 0.173, "250 K": 0.177, "300 K": 0.179, "400 K": 0.181, "500 K": 0.183, "600 K": 0.183}}, "dielectric_response": {"method": "Perturbation theory in r²SCAN+rVV10 by our DFT code, on one shifted k-point, with the ions' part from the harmonic modes at Γ. One soft mode can dominate that part in a cell.", "known_error": "These weren't checked against measurements, and defect levels in a quenched cell's gap can inflate them. In 99 chalcogenide cells the electronic constant was a median 6% above that of a method in VASP, and the static one 9%. In this cell, the program warned that the k-points may be too few for this response.", "electronic_dielectric_constant": 9.7, "static_dielectric_constant": 20.3, "mean_born_charges_e": {"Ge": 2.54, "S": -2.04, "Sb": 1.75}}, "run_times": ["r²SCAN+rVV10 relaxation, perturbation theory with a field and Allen–Feldman sums in our DFT code (102 atoms): 732 s on 16 vCPUs (AMD EPYC)."]}